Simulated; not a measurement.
{"molecule": "Sb(OEt)", "what": "The cross section and rate for the ionisation of ethoxoantimony by electrons, with its polarisability, in the gas", "formula": "C2H5OSb", "ligands": {"OEt": "ethoxo"}, "about": "Each species is calculated as one molecule in vacuum, in its lowest form found. Molecules are chosen to fill series, and some have never been made.", "series": ["The ions of M(OEt), in the gas", "The ions of SbX, in the gas", "The ions of Sb(OEt)ₙ, in the gas"], "method": {"structure": "The lowest form found of the neutral, a triplet, from starts that the learned potential OrbMol-v2 proposed. It was relaxed in ωB97X-D3(BJ), in PySCF.", "cross_section": "The binary-encounter-Bethe (BEB) model of Kim and Rudd (Phys. Rev. A 50, 3954), a formula with no fitted constant, on the binding and kinetic energies of Hartree–Fock orbitals from PySCF 2.15.1. Those are in def2-TZVP. The level with the largest share (94%) of the orbital that ωB97X-D3(BJ)'s ion lacks is moved to ωB97M-V's vertical ionisation energy, as is any that lies above that, and the others keep Hartree–Fock's energies, which are often too deep. The rates depend strongly on those levels, so they're rougher than the peak. It's the total over all the ions that a collision gives, but leaves out excitation followed by autoionisation. Orbitals of like energies are listed together. Atoms beyond Ne have that basis uncontracted, and SBKJC core potentials, after Huo and Kim (Chem. Phys. Lett. 319, 576). Ionisation from those cores is left out.", "on_G₀W₀'s_levels": "The same sum, on ωB97X-D3(BJ)'s orbitals in that basis, with their binding energies from PySCF's G₀W₀ (density-fitted, by analytic continuation), and with no level moved. Each estimates a band of the photoelectron spectrum, without spin–orbit coupling, though beyond about 20 eV a real band often breaks up into satellites. Levels that DFT puts deeper than 40 eV only keep DFT's energies, and are marked so. A level's make-up is Löwdin's, in the free atoms' orbitals. Each spin has levels of its own, which only roughly stand for the ion's multiplets.", "dipole_and_polarisability": "ωB97M-V without its VV10 term, in PySCF, with all electrons in x2c-TZVPPall and diffuse functions. The polarisability is the electronic part alone, from the dipole in small static fields."}, "checks_against_measurements": ["On 13 measured peak cross sections of main-group molecules (etchants, CO2 and halides of Si, Ga, Ge and Sn), BEB on Hartree–Fock's levels is off by a mean of 1.54 Å² (20.6%), and it misses the limits that were set beforehand (20% in values, 50% in their differences, and 85% of those with the right sign). Its mean signed error is -9.8%, and its largest is 3.71 Å². Its differences between related molecules are 38% off, and 10 of the 11 that are clearly not zero have the right sign. On those 13, BEB on G₀W₀'s levels is off by 22.7%, and misses the limits too. On 7 more (alcohols, oxides of nitrogen and C2H2), which are too few to judge, the two are off by 12.5% and 20.6%, or 16.1% and 19.5% with a rough value for SiMe4.", "The rates, and the cross sections away from the peak, aren't checked.", "On 240 measured photoelectron bands up to 20 eV, of 50 small closed-shell molecules with no metal (matched in order), G₀W₀ is off by a mean of 0.24 eV (1.6%) and at most 1.0 eV, which passes the limit of 3% that was set beforehand. On 58 measured first bands of closed shells, many with heavy atoms, G₀W₀ is off by a mean of 0.15 eV (1.3%) and at most 0.5 eV, which passes the limit of 3% that was set beforehand. Radicals' aren't checked.", "On 16 measured polarisabilities (of hydrides, halides, three metallocenes and OsO4), ωB97M-V is off by a mean of 0.31 Å³ (3.6%), which passes the limit of 6% that was set beforehand, as do its trends. It had no case like this one, so this counts as unchecked."], "vertical_ionisation_energy_eV": {"ωB97M-V": 7.75, "PBE0-D3(BJ)": 7.77, "r²SCAN-D4": 7.77, "B2GP-PLYP-D3(BJ)": 7.66, "CCSD(T)": 7.72}, "Hartree–Fock_orbitals_[binding_eV,kinetic_eV,electrons]": [[8.4, 17.1, 1, "moved to the ionisation energy"], [8.7, 13.6, 1], [11.3, 36.4, 1], [11.7, 51.5, 1], [12.0, 42.5, 1], [12.4, 47.0, 1], [13.4, 29.1, 1], [14.3, 33.5, 3], [14.8, 32.8, 1], [15.5, 39.5, 1], [16.0, 34.1, 1], [16.9, 33.9, 2], [17.3, 30.3, 1], [18.3, 31.3, 1], [19.8, 23.5, 1], [22.8, 37.0, 2], [27.4, 39.2, 2], [35.9, 67.9, 2], [306.0, 436.0, 4], [558.9, 794.5, 2]], "BEB_cross_section_Å²": {"8 eV": 0.0429, "10 eV": 0.582, "12 eV": 1.21, "15 eV": 2.45, "20 eV": 4.85, "30 eV": 8.26, "50 eV": 10.9, "70 eV": 11.3, "100 eV": 10.8, "200 eV": 8.44, "500 eV": 4.9, "1000 eV": 2.95}, "its_peak": {"eV": 69, "Å²": 11.3}, "BEB_rate_coefficient_for_Maxwellian_electrons_m³_per_s": {"kT = 2 eV": {"value": 6.6e-16, "with_the_methods'_highest_and_lowest_ionisation_energies": [6.6e-16, 6.9e-16]}, "kT = 3 eV": {"value": 3.9e-15, "with_the_methods'_highest_and_lowest_ionisation_energies": [3.8e-15, 4e-15]}, "kT = 5 eV": {"value": 2e-14, "with_the_methods'_highest_and_lowest_ionisation_energies": [2e-14, 2e-14]}, "kT = 10 eV": {"value": 8.8e-14, "with_the_methods'_highest_and_lowest_ionisation_energies": [8.8e-14, 8.8e-14]}}, "on_G₀W₀'s_levels": {"G₀W₀_levels_[binding_eV,kinetic_eV,electrons,make-up]": [[7.9, 20.4, 1, "83% Sb 5p"], [8.3, 14.9, 1, "92% Sb 5p"], [10.4, 52.2, 1, "66% O 2p"], [10.6, 44.8, 1, "51% O 2p"], [11.1, 46.7, 2, "52% O 2p"], [13.0, 31.5, 1, "31% C 2p, 24% H 1s"], [13.4, 34.0, 3, "44% C 2p, 33% H 1s"], [13.9, 33.5, 1, "48% C 2p"], [14.2, 39.5, 1, "46% C 2p, 29% O 2p"], [14.9, 30.8, 1, "50% C 2p"], [15.4, 33.2, 1, "43% C 2p, 21% O 2p"], [16.0, 29.9, 2, "52% C 2p, 22% H 1s"], [17.0, 29.5, 1, "28% Sb 5s, 28% C 2p"], [17.6, 24.6, 1, "48% Sb 5s"], [20.5, 37.2, 2, "29% C 2s, 26% H 1s"], [24.1, 40.5, 2, "50% C 2s, 26% H 1s"], [30.3, 67.7, 2, "64% O 2s"], [280.1, 435.5, 4, "99% C 1s", "DFT's"], [522.7, 793.9, 2, "100% O 1s", "DFT's"]], "BEB_cross_section_Å²": {"8 eV": 0.0106, "10 eV": 0.576, "12 eV": 1.36, "15 eV": 2.81, "20 eV": 5.58, "30 eV": 9.33, "50 eV": 12.1, "70 eV": 12.5, "100 eV": 11.9, "200 eV": 9.25, "500 eV": 5.34, "1000 eV": 3.22}, "its_peak": {"eV": 68, "Å²": 12.5}, "BEB_rate_coefficient_for_Maxwellian_electrons_m³_per_s": {"kT = 2 eV": 7.1e-16, "kT = 3 eV": 4.3e-15, "kT = 5 eV": 2.2e-14, "kT = 10 eV": 9.9e-14}, "agreement": "Its first level, at 7.93 eV, is 2% above ωB97M-V's vertical ionisation energy without its spin–orbit shift. Its peak is 11% above that on Hartree–Fock's levels, and its rate at kT = 3 eV is 11% above theirs."}, "in_ωB97M-V": {"dipole_moment_D": 1.21, "mean_polarisability_Å³": 11.0}, "atoms_in_ωB97X-D3(BJ)_Å": "Sb 0.000 0.000 0.000; C -3.259 1.413 -0.256; C -1.966 2.127 -0.612; O -0.996 1.234 -1.142; H -3.091 0.682 0.540; H -4.011 2.128 0.091; H -3.652 0.886 -1.128; H -2.150 2.879 -1.386; H -1.567 2.653 0.266", "run_times": ["ωB97X-D3(BJ) relaxations of a neutral species, with its vibrations, and its single points in four functionals and with spin–orbit coupling, and its ions at that structure, its Hartree–Fock orbitals and its dipole in small fields, in PySCF (9 atoms): 694 s on 4 vCPUs (AMD EPYC).", "ωB97X-D3(BJ) single points of a neutral and its cation, with the neutral's Hartree–Fock orbitals and G0W0 levels, in PySCF (9 atoms): 52 s on 4 vCPUs (AMD EPYC)."]}